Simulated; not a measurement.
{"formula": "TiMnIr2", "space_group": "P4/mmm", "property": "Bader charges", "method": {"name": "r²SCAN, with Bader's analysis of the density", "program": "our DFT code", "known_error": "In our tests on over 100 crystals, our DFT code's and VASP's mean charges of an element differed by 0.01 e in the median, and by about 0.3 e at most, in perchlorates, where our DFT code's match a calculation with all the electrons."}, "notes": ["A Bader charge is not an oxidation state: in a salt it's usually smaller, and in an alloy it also counts how the atoms share the space.", "Our own script averages the atoms' charges, and gives any maximum of the density on a bond between two like atoms of a non-metal or metalloid to those atoms.", "Electrons between the atoms, as in an electride, count as an atom's unless the density has a maximum there.", "The values leave out spin–orbit coupling.", "The remaining notes are on the crystal's structure and ground state.", "r²SCAN can give a metal moments that are too large, or that the real one lacks, and can choose the wrong order."], "caution": "The crystal's structure or ground state is in some doubt; see the notes after the results.", "values": {"mean_charges_e": {"Ti": 1.59, "Mn": 0.84, "Ir": -1.22}, "mean_basin_volumes_Å3": {"Ti": 8.6, "Mn": 9.9, "Ir": 19.3}}, "structure": {"cell": {"a": 4.059, "c": 3.473}, "sites": [["Ti", "1a", 0, 0, 0], ["Mn", "1c", 0.5, 0.5, 0], ["Ir", "2e", 0, 0.5, 0.5]], "relaxed_in": "r²SCAN", "starting_structure": "a calculated one from the Open Quantum Materials Database"}, "ground_state": {"method": "r²SCAN", "program": "our DFT code", "energy_above_hull_meV_per_atom": 0, "magnetic_order": "antiferromagnetic"}, "notes_on_the_results": {"notes": ["The remaining notes are on the crystal's structure and ground state.", "In its magnetic order, a distortion strains the crystal by up to 0.2%, which is averaged out in the structure that is given."]}, "run_times": {"this_property": ["Our DFT code, r²SCAN single point with Bader charges (8 atoms, 792 k-points, spin-polarised): 22 s on 16 vCPUs (AMD EPYC)."]}}